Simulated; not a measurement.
{"formula": "MnZn2", "space_group": "I4_1/amd", "property": "relaxed structure and formation energy", "method": {"name": "r²SCAN", "program": "dft", "known_error": "On magnetic metals in our tests, it missed measured formation enthalpies by 0.08 eV per atom and volumes by 2% on average. Its competing phases and elements may have used any of our builds. Put on one zero, their energies agreed within 0.13 meV per atom in nine of ten, but about one magnetic run in fifty ended in another state."}, "notes": ["A learned potential took the relaxation's first steps, and DFT finished it. No distortion of lower symmetry was looked for, except any that an order of spins or orbitals brings, so the crystal may be unstable against one.", "The hull is built from a list of measured and predicted phases of these elements, in the same method. Most of those were relaxed by a learned potential and then loosely by DFT, which in a few left the potential's cell as it was.", "In our tests the cohesive energies of 22 transition metals missed by 0.4 eV per atom on average, and a compound carries its elements' errors in proportion.", "The states at the Fermi level are averaged over about 0.1 eV.", "A label such as Zn1 counts that element's sites, in the structure's order.", "The formation energy is relative to antiferromagnetic δ-Mn (lower in r²SCAN than its usual form) and hcp Zn.", "r²SCAN can give a metal moments that are too large, or that the real one lacks, and can choose the wrong order.", "r²SCAN's large moments on Mn made several metals' volumes over 5% too large in our tests."], "values": {"formation_energy_eV_per_atom": -0.085, "energy_above_hull_meV_per_atom": 20, "cohesive_energy_eV_per_atom": 2.14, "band_gap_eV": 0.0, "states_at_fermi_level_per_eV_per_atom": 0.54, "unenhanced_sommerfeld_coefficient_mJ_per_K2_per_mol_of_atoms": 1.27, "density_g_per_cm3": 7.39, "volume_Å3_per_atom": 13.91, "magnetic_order": "antiferromagnetic", "kind_of_order_is_decided_in_this_method": true, "net_moment_μB_per_formula_unit": 0.0, "dimensions_of_bonding": 3, "is_polar": false, "nearest_neighbours_Å": {"Mn–Zn": 2.64, "Zn–Zn": 2.65}, "neighbours": {"Mn": "10 Zn at 2.64 to 2.72 Å and 2 Mn at 2.76 Å [cuboctahedron]", "Zn1": "4 Mn (2 at 2.64 and 2 at 2.67 Å) and 8 Zn (2 at 2.70, 4 at 2.72 and 2 at 2.73 Å) [cuboctahedron]", "Zn2": "6 Zn (2 at 2.65, 2 at 2.70 and 2 at 2.73 Å) and 6 Mn (2 at 2.70 and 4 at 2.72 Å) [cuboctahedron]"}, "lowest_mixture_of_other_formulas": [{"formula": "MnZn3", "space_group": "Pm-3m", "share_of_atoms": 0.667, "formation_energy_eV_per_atom": -0.101, "structure_is_from": "the Materials Project"}, {"formula": "MnZn", "space_group": "Pm-3m", "share_of_atoms": 0.333, "formation_energy_eV_per_atom": -0.111, "structure_is_from": "the Materials Project"}], "energy_above_that_mixture_meV_per_atom": 20}, "structure": {"origin_choice": 2, "cell": {"a": 3.845, "c": 22.577}, "sites": [["Mn", "8e", 0, 0.25, 0.2939], ["Zn", "8e", 0, 0.25, 0.126], ["Zn", "8e", 0, 0.25, 0.7903]], "relaxed_in": "r²SCAN", "before_relaxation": {"source": "a calculated one from the Alexandria database", "space_group": "I4_1/amd", "origin_choice": 2, "cell": {"a": 3.786, "c": 22.956}, "sites": [["Mn", "8e", 0, 0.25, 0.2925], ["Zn", "8e", 0, 0.25, 0.1261], ["Zn", "8e", 0, 0.25, 0.7893]]}}, "notes_on_the_results": {"notes": ["Another structure of this formula, one built by analogy with a form of MnBe₂, in space group P6_3/mmc, lies 20 meV per atom below the crystal. That structure has a formation energy of −0.105 eV per atom and 14.4 Å³ per atom, and is listed with 12 atoms in its primitive cell. On its own mesh of k-points, that structure's gap is zero in r²SCAN.", "The relaxed crystal is itself among the listed phases, one from Alexandria."]}, "run_times": {"relaxation_and_ground_state": ["The learned potential PET-OMat, first guess at the structure, which DFT may not use (12 atoms): 8 s on 4 vCPUs (AMD EPYC).", "r²SCAN single point, 9 runs (12 atoms, spin-polarised): from 14 s (256 k-points, light settings) to 54 s (800 k-points) on 4 vCPUs, summing to 4.5 min.", "r²SCAN single point, 4 runs (spin-polarised, light settings): from 11 s to 19 s (both of those: 24 atoms, 196 k-points) on 16 vCPUs, summing to 55 s.", "r²SCAN single point, 3 runs (24 atoms, spin-polarised): from 3 s (128 k-points, light settings) to 4 s (400 k-points) on one H100 GPU, summing to 10 s.", "r²SCAN relaxation, 3 runs (12 atoms, spin-polarised): from 28 s (256 k-points, 7 steps) to 68 s (675 k-points, 4 steps) on 4 vCPUs, summing to 2.2 min.", "r²SCAN relaxation, 2 runs (spin-polarised): 30 s (12 atoms, 800 k-points, 5 steps) and 83 s (24 atoms, 144 k-points, 7 steps) on 16 vCPUs (Intel Xeon).", "r²SCAN relaxation (24 atoms, 144 k-points, spin-polarised, 7 steps): 6 s on one H100 GPU.", "r²SCAN single point with band energies (12 atoms, 800 k-points, bands at 206 k-points, spin-polarised): 2.6 min on 4 vCPUs (Intel Xeon Platinum 8488C).", "Together these used 83 vCPU-minutes and 16 s of an H100."]}}